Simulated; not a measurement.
{"formula": "Ca3Pt7Zn2", "space_group": "R-3m", "property": "relaxed structure and formation energy", "method": {"name": "r²SCAN", "program": "our DFT code", "known_error": "On alloys and other crystals with few anions or none in our tests, it missed measured formation enthalpies by 0.05 eV per atom and volumes by 1.5% on average. Its competing phases and elements may have used any of our builds. Put on one zero, their energies agreed within 0.13 meV per atom in nine of ten, but about one magnetic run in fifty ended in another state."}, "notes": ["A learned potential took the relaxation's first steps, and DFT finished it. No distortion of lower symmetry was looked for, except any that an order of spins or orbitals brings, so the crystal may be unstable against one.", "The values with spin–orbit coupling rest on a further run, with no atom moved. All the others leave it out. In our tests on six compounds, our DFT code and VASP differed by 0.01 eV per atom on average in the coupling's effect on the formation energy.", "The hull is built from a list of measured and predicted phases of these elements, in the same method. Most of those were relaxed by a learned potential and then loosely by DFT, which in a few left the potential's cell as it was.", "In our tests the cohesive energies of 22 transition metals missed by 0.4 eV per atom on average, and a compound carries its elements' errors in proportion.", "The states at the Fermi level are averaged over about 0.1 eV.", "A label such as Ca1 counts that element's sites, in the structure's order.", "The formation energy is relative to fcc Ca, fcc Pt and hcp Zn.", "Our list of phases has no other structure of this formula, so none was compared."], "values": {"formation_energy_eV_per_atom": -0.907, "energy_above_hull_meV_per_atom": 16, "cohesive_energy_eV_per_atom": 4.99, "band_gap_eV": 0.0, "states_at_fermi_level_per_eV_per_atom": 0.51, "unenhanced_sommerfeld_coefficient_mJ_per_K2_per_mol_of_atoms": 1.21, "density_g_per_cm3": 12.33, "volume_Å3_per_atom": 18.14, "magnetic_order": "none", "formation_energy_with_spin_orbit_eV_per_atom": -0.882, "band_gap_with_spin_orbit_eV": 0.0, "states_at_fermi_level_with_spin_orbit_per_eV_per_atom": 0.55, "dimensions_of_bonding": 3, "is_polar": false, "nearest_neighbours_Å": {"Pt–Zn": 2.56, "Pt–Pt": 2.7, "Ca–Pt": 3.13, "Ca–Zn": 3.15}, "neighbours": {"Ca1": "6 Zn at 3.15 Å, 12 Pt at 3.40 Å and 2 Ca at 3.56 Å", "Ca2": "12 Pt (6 at 3.13, 3 at 3.22 and 3 at 3.24 Å) and 4 Ca (3 at 3.42 and 1 at 3.56 Å)", "Pt1": "6 Pt at 2.70 Å and 6 Ca at 3.22 Å [icosahedron]", "Pt2": "2 Zn at 2.56 and 2.57 Å, 5 Pt (1 at 2.70, 2 at 2.71 and 2 at 2.76 Å) and 5 Ca (2 at 3.13, 1 at 3.24 and 2 at 3.40 Å) [icosahedron]", "Zn": "6 Pt (3 at 2.56 and 3 at 2.57 Å), 3 Ca at 3.15 Å and 3 Zn at 3.15 Å"}, "lowest_mixture_of_other_formulas": [{"formula": "CaPt2", "space_group": "Fd-3m", "share_of_atoms": 0.5, "formation_energy_eV_per_atom": -1.024, "structure_is_from": "the Materials Project"}, {"formula": "CaPt2Zn", "space_group": "R-3m", "share_of_atoms": 0.333, "formation_energy_eV_per_atom": -0.917, "structure_is_by_analogy": true}, {"formula": "PtZn", "space_group": "P4/mmm", "share_of_atoms": 0.167, "formation_energy_eV_per_atom": -0.632, "structure_is_from": "the Materials Project"}], "energy_above_that_mixture_meV_per_atom": 16}, "structure": {"cell": {"a": 5.463, "c": 25.269}, "sites": [["Ca", "3a", 0, 0, 0], ["Ca", "6c", 0, 0, 0.1407], ["Pt", "3b", 0, 0, 0.5], ["Pt", "18h", 0.1652, 0.8348, 0.2532], ["Zn", "6c", 0, 0, 0.3339]], "relaxed_in": "r²SCAN", "before_relaxation": {"source": "a calculated one from the Alexandria database", "space_group": "R-3m", "cell": {"a": 5.514, "c": 25.472}, "sites": [["Ca", "3a", 0, 0, 0], ["Ca", "6c", 0, 0, 0.1405], ["Pt", "3b", 0, 0, 0.5], ["Pt", "18h", 0.1649, 0.8351, 0.2527], ["Zn", "6c", 0, 0, 0.334]]}}, "notes_on_the_results": {"notes": ["The relaxed crystal is itself among the listed phases, one from Alexandria.", "No lower state came from starting with parallel spins."]}, "run_times": {"relaxation_and_ground_state": ["The learned potential PET-MAD, first guess at the structure, which DFT may not use (12 atoms): 11 s on 4 vCPUs (AMD EPYC).", "Our DFT code, r²SCAN single point, 5 runs (12 atoms): from 12 s (196 k-points, light settings) to 26 s (196 k-points, spin-polarised, light settings) on 4 vCPUs (AMD EPYC), summing to 98 s.", "Our DFT code, r²SCAN relaxation, 2 runs (12 atoms): 9 s (196 k-points, 5 steps) and 13 s (500 k-points, 3 steps) on 16 vCPUs (AMD EPYC).", "Our DFT code, r²SCAN single point with band energies (12 atoms, 196 k-points, bands at 150 k-points): 16 s on 16 vCPUs (AMD EPYC).", "Our DFT code, r²SCAN single point with density of states (12 atoms, 108 k-points, 864-point k-mesh for the density of states): 11 s on 16 vCPUs (AMD EPYC).", "Our DFT code, r²SCAN+SOC single point with density of states (12 atoms, 108 k-points, 864-point k-mesh for the density of states): 42 s on 16 vCPUs (AMD EPYC).", "Together these used 32 vCPU-minutes."]}}